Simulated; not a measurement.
{"title": "N in place of Si, by its depth in H-covered 3C-SiC(001)-2×1", "sort": "surface segregation", "process": "epitaxy on 3C-SiC from the vapour, or its doping, pretreatment or contamination", "equation": "N (deep) + Si (shallow) → N (shallow) + Si (deep)", "surface": "H-covered 3C-SiC(001)-2×1: rows of dimers, eight to a cell, on the face that ends in Si. Each dangling bond bears H.", "series": [{"series": "surface segregation, as the dopant changes (its sublattice: Si sites; crystal: 3C-SiC; face: (001)-2×1; cover: H)", "what_changes": "the dopant", "here": "N"}, {"series": "surface segregation, as its sublattice changes (dopant: N; crystal: 3C-SiC; face: (001)-2×1; cover: H)", "what_changes": "its sublattice", "here": "Si sites"}], "method": {"slab": "The slab has 14 atomic layers, and was built at the bulk's r²SCAN+rVV10 lattice constants. Its lowest two layers are held, as is the underside's ending of H. The top's reconstruction and cover were chosen, and weren't tested against others. The dopant was relaxed from the lattice's sites, and from those with four neighbours in the lattice also with one bond stretched. No other form, such as an interstitial, was searched for. For this record DFT relaxed all but the 64 held atoms of the slab's 272 (Si₁₁₁C₁₁₂H₄₈N), in a periodic cell of 12.31 by 12.31 Å at 90° (1.52 nm²) that is 30 Å high.", "dft": "Plane-wave PAW DFT in our DFT code, with a cutoff of 510 eV (around which the plane waves fade out), a 2×2 mesh of k-points shifted from Γ by 0.5 and 0.5 of a step, Gaussian smearing of 0.02 eV and a dipole correction. Each gas is one molecule in a box, at the same cutoff. Structures were converged on r²SCAN+rVV10's own forces, to 0.03 eV/Å unless a doubt says otherwise, by our optimiser, in which a learned potential only chooses the next point. Each energy is then a single point with a search for lower electronic states, magnetic ones included. The values in HSE06-D3(BJ), rev-vdW-DF2, RPBE and ωB97M-V are such single points on r²SCAN+rVV10's structures, and not those methods' own minima or saddles. RPBE has no dispersion term, so can put a state that dispersion binds, as it does a large adsorbed molecule, far too high.", "search": "Each slab was relaxed by DFT from the built lattice, with no search for rebuilt forms, so a lower form may exist.", "warnings": "The optimiser's points go through the program's interface for dynamics, which can warn of a trajectory's energy whenever the search jumps to an unrelated structure. A real change of electronic state at a given structure shows against its single point, and is then listed as a doubt."}, "known_errors": ["This sort of step missed our check against measurements. Against 6 measured segregation enthalpies on Si(001) and Ge(001), r²SCAN+rVV10 was off by 0.29 eV on average (53% of their mean size), and too low in 4. On the same structures the error was 0.30 eV (53%) in HSE06-D3(BJ), 0.26 eV (47%) in rev-vdW-DF2, 0.28 eV (51%) in RPBE. Of 9 differences over 0.3 eV between those cases, r²SCAN+rVV10 had the right sign in 8, and was off by 0.39 eV (72%) on average. The references are all one laboratory's, from growth that may not have reached equilibrium, and no compound was checked.", "On our structures, mostly of non-metals, VASP's single points repeated 133 of r²SCAN+rVV10's barriers to 0.008 eV on average (1% of their mean size), and 159 reaction energies to 0.012 eV (1%). A finer k-mesh moved such values by under 0.01 eV on average (under 1%), and by 0.17 eV at most.", "Segregation energies can depend more on the k-mesh than that average, where the dopant gives a carrier. A dopant can also give its carrier to the surface's own states, and its energy then needn't have levelled off by the deep reference's layer.", "Energies are electronic ones, extrapolated to no smearing, with no zero-point, thermal or entropy terms and no spin–orbit coupling. They hold for this slab and coverage, and the slab's size wasn't varied for this case."], "doubts": ["Some of these results are doubtful; see the notes after them."], "values": [{"quantity": "segregation energy to the top atomic layer", "definition": "The neutral slab's energy with the N atom there, less that with it in the ninth atomic layer, so it's negative where the shallower site is favoured. There is one N atom to 152 Å² of the face, so neither state is the dilute bulk's. In a covered site the N atom starts bonded to that site's H. A state whose carrier was spread out was also relaxed from the structure and moments of one in which it's trapped.", "eV": {"r²SCAN+rVV10": -4.1, "HSE06-D3(BJ)": -4.3, "rev-vdW-DF2": -3.63, "RPBE": -3.7}, "agreement": "The slab's 3 methods with dispersion agree on the sign, and span 0.67 eV, or 16% of r²SCAN+rVV10's value. RPBE, without dispersion, has the same sign as r²SCAN+rVV10."}, {"quantity": "segregation energy to the third atomic layer (between the dimer rows)", "definition": "As for the value before, at this site.", "eV": {"r²SCAN+rVV10": -0.03, "HSE06-D3(BJ)": -0.06, "rev-vdW-DF2": -0.04, "RPBE": -0.08}, "agreement": "The slab's 3 methods with dispersion agree on the sign, and span 0.03 eV."}, {"quantity": "segregation energy to the third atomic layer (under a dimer row)", "definition": "As for the value before, at this site.", "eV": {"r²SCAN+rVV10": -0.98, "HSE06-D3(BJ)": -1.0, "rev-vdW-DF2": -0.92, "RPBE": -0.9}, "agreement": "The slab's 3 methods with dispersion agree on the sign, and span 0.08 eV, or 8% of r²SCAN+rVV10's value. RPBE, without dispersion, has the same sign as r²SCAN+rVV10."}, {"quantity": "segregation energy to the top atomic layer, with that site's H gone to the gas as ½ H₂", "definition": "The energy of the slab with a bare N atom in its top layer and of half a H₂ molecule, less that of the wholly covered slab with the N atom in the ninth atomic layer.", "eV": {"r²SCAN+rVV10": -4.02, "HSE06-D3(BJ)": -4.24, "rev-vdW-DF2": -3.82, "RPBE": -4.03}, "agreement": "The slab's 3 methods with dispersion agree on the sign, and span 0.42 eV, or 10% of r²SCAN+rVV10's value. RPBE, without dispersion, has the same sign as r²SCAN+rVV10."}], "states": {"about": "All of these are r²SCAN+rVV10's, unless a key names another method. An atom's number is its place in the cell, and a bonded neighbour is any atom within about 1.3 times the sum of the covalent radii, which at a saddle can be a mere contact. Bader's charges are left out where their basins were doubtful, and on a slab with covalent bonds between like atoms, where their signs can mislead. Löwdin's are on another scale, and are too positive by the electrons that their orbitals miss, as their mean shows. Atoms' moments are Hirshfeld's. A slab's gap and edges are those of the whole thin slab at its k-points, surface states and underside included, so they aren't the material's own. Those points omit Γ, so they can overstate even the slab's gap, and serve only to compare states. Where a molecule has no bound empty level, its LUMO is a state of its box. The dipole is the whole cell's, and is positive where its positive end is on top.", "each": [{"state": "N in the top atomic layer", "formula": "Si₁₁₁C₁₁₂H₄₈N", "forms_relaxed_by_dft": 2, "bonded_neighbours_Å": {"N11": "H271 1.01, C23 1.50, Si12 1.80"}, "loewdin_charges_e": {"N11": -0.58, "mean of all atoms": 0.04}, "moments_muB": {"cell": 1.0, "C27": 0.51, "N11": 0.14}, "gap_eV": {"r²SCAN+rVV10": 1.52, "HSE06-D3(BJ)": 2.2}, "band_edges_from_the_vacuum_eV": {"r²SCAN+rVV10": {"highest_filled": -5.02, "lowest_empty": -3.51}, "HSE06-D3(BJ)": {"highest_filled": -5.43, "lowest_empty": -3.23}}, "dipole_e_Å": -0.83, "positions_Å": "N11 6.88 5.69 20.70; Si12 8.64 6.06 20.72; C23 6.31 4.63 19.79; H271 6.24 6.05 21.40"}, {"state": "N in the third atomic layer (between the dimer rows)", "formula": "Si₁₁₁C₁₁₂H₄₈N", "forms_relaxed_by_dft": 2, "bonded_neighbours_Å": {"N38": "C22 1.55, C58 1.58, C54 1.59"}, "loewdin_charges_e": {"N38": -0.12, "mean of all atoms": 0.04}, "moments_muB": {"cell": 1.0, "C23": 0.4, "N38": 0.19}, "gap_eV": {"r²SCAN+rVV10": 1.03, "HSE06-D3(BJ)": 1.64}, "band_edges_from_the_vacuum_eV": {"r²SCAN+rVV10": {"highest_filled": -4.66, "lowest_empty": -3.63}, "HSE06-D3(BJ)": {"highest_filled": -5.0, "lowest_empty": -3.36}}, "dipole_e_Å": -0.95, "positions_Å": "C22 3.21 4.62 19.45; N38 4.38 4.62 18.45; C54 4.56 3.26 17.65; C58 4.56 5.97 17.65"}, {"state": "N in the third atomic layer (under a dimer row)", "formula": "Si₁₁₁C₁₁₂H₄₈N", "forms_relaxed_by_dft": 2, "bonded_neighbours_Å": {"N39": "C24 1.52, C59 1.57, C55 1.57"}, "loewdin_charges_e": {"N39": -0.14, "mean of all atoms": 0.04}, "moments_muB": {"cell": 1.0, "C23": 0.42, "N39": 0.17}, "gap_eV": {"r²SCAN+rVV10": 1.03, "HSE06-D3(BJ)": 1.65}, "band_edges_from_the_vacuum_eV": {"r²SCAN+rVV10": {"highest_filled": -4.79, "lowest_empty": -3.76}, "HSE06-D3(BJ)": {"highest_filled": -5.16, "lowest_empty": -3.5}}, "dipole_e_Å": -0.94, "positions_Å": "C24 9.00 4.62 19.43; N39 7.92 4.62 18.36; C55 7.74 3.27 17.59; C59 7.74 5.97 17.59"}, {"state": "N in the ninth atomic layer", "formula": "Si₁₁₁C₁₁₂H₄₈N", "forms_relaxed_by_dft": 2, "bonded_neighbours_Å": {"N139": "C122 1.58, C155 1.59, C151 1.59"}, "loewdin_charges_e": {"N139": -0.12, "mean of all atoms": 0.04}, "moments_muB": {"cell": 1.0, "C123": 0.4, "N139": 0.21}, "gap_eV": {"r²SCAN+rVV10": 1.14, "HSE06-D3(BJ)": 1.8}, "band_edges_from_the_vacuum_eV": {"r²SCAN+rVV10": {"highest_filled": -4.7, "lowest_empty": -3.56}, "HSE06-D3(BJ)": {"highest_filled": -5.07, "lowest_empty": -3.27}}, "dipole_e_Å": -0.95, "positions_Å": "C122 4.75 6.16 13.02; N139 5.91 6.16 11.93; C151 6.09 4.80 11.11; C155 6.09 7.51 11.11"}, {"state": "N in the top atomic layer, without that site's H", "formula": "Si₁₁₁C₁₁₂H₄₇N", "forms_relaxed_by_dft": 1, "bonded_neighbours_Å": {"N11": "C23 1.57, C27 1.57, Si12 1.84"}, "loewdin_charges_e": {"N11": -0.46, "mean of all atoms": 0.04}, "gap_eV": {"r²SCAN+rVV10": 1.96, "HSE06-D3(BJ)": 2.59}, "band_edges_from_the_vacuum_eV": {"r²SCAN+rVV10": {"highest_filled": -5.26, "lowest_empty": -3.3}, "HSE06-D3(BJ)": {"highest_filled": -5.68, "lowest_empty": -3.09}}, "dipole_e_Å": -0.92, "positions_Å": "N11 6.72 6.16 20.36; Si12 8.54 6.16 20.63; C23 6.24 4.80 19.72; C27 6.24 7.51 19.72"}, {"state": "H₂ in the gas", "formula": "H₂", "bonded_neighbours_Å": {"H1": "H2 0.74"}, "loewdin_charges_e": {"H1": 0.04, "mean of all atoms": 0.04}, "homo_lumo_gap_eV": {"r²SCAN+rVV10": 10.91, "HSE06-D3(BJ)": 11.48}}]}, "notes_on_the_results": {"doubts": ["As DFT relaxed the state “N in the top atomic layer”, C23–Si39 formed.", "The slab is bonded otherwise in the state “N in the top atomic layer” than in “N in the ninth atomic layer” (C123–Si139 formed, and N11–C27 parted), so the energy between them includes that rebuilding.", "The slab is bonded otherwise in the state “N in the third atomic layer (between the dimer rows)” than in “N in the ninth atomic layer” (C123–Si139 formed, and C23–N38 parted), so the energy between them includes that rebuilding.", "The slab is bonded otherwise in the state “N in the third atomic layer (under a dimer row)” than in “N in the ninth atomic layer” (C123–Si139 formed, and C23–N39 parted), so the energy between them includes that rebuilding.", "In the state “N in the top atomic layer”, N11–C27 has opened to 2.55 Å, so the dopant doesn't have all of that site's bonds.", "In the state “N in the third atomic layer (between the dimer rows)”, C23–N38 has opened to 2.48 Å, so the dopant doesn't have all of that site's bonds."]}, "run_times": ["r²SCAN+rVV10 relaxation in our DFT code, with the learned potential PET-MAD choosing the steps, 9 runs (271 to 272 atoms): 578 to 2,796 s each on 16 vCPUs (AMD EPYC 9755).", "r²SCAN+rVV10 single point in our DFT code, with a search for lower electronic states, 9 runs (271 to 272 atoms): 480 to 1,078 s each on 16 vCPUs (AMD EPYC 9755).", "r²SCAN+rVV10 relaxation of a molecule in our DFT code, with the learned potential PET-MAD choosing the steps (2 atoms): 15 s on 8 vCPUs (AMD EPYC).", "r²SCAN+rVV10 single point of a molecule in our DFT code, with a search for lower electronic states (2 atoms): 18 s on 8 vCPUs (AMD EPYC).", "rev-vdW-DF2 single point in our DFT code, with a search for lower electronic states, 5 runs (271 to 272 atoms): 343 to 649 s each on 16 vCPUs (AMD EPYC 9755).", "RPBE single point in our DFT code, with a search for lower electronic states, 5 runs (271 to 272 atoms): 309 to 504 s each on 16 vCPUs (AMD EPYC 9755).", "HSE06-D3(BJ) single point in our DFT code, with a search for lower electronic states, 5 runs (271 to 272 atoms): 32 to 40 s each on one H100.", "ωB97M-V single point in our DFT code, with a search for lower electronic states, 2 runs (271 to 272 atoms): 151 to 181 s each on one H100.", "rev-vdW-DF2 single point of a molecule in our DFT code, with a search for lower electronic states (2 atoms): 9 s on 8 vCPUs (AMD EPYC).", "RPBE single point of a molecule in our DFT code, with a search for lower electronic states (2 atoms): 6 s on 8 vCPUs (AMD EPYC).", "HSE06-D3(BJ) single point of a molecule in our DFT code, with a search for lower electronic states (2 atoms): 9 s on 8 vCPUs (AMD EPYC).", "ωB97M-V single point of a molecule in our DFT code, with a search for lower electronic states (2 atoms): 22 s on 8 vCPUs (AMD EPYC)."]}